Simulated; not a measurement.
{"formula": "AgTe3", "space_group": "Im-3m", "property": "electric field gradients and quadrupole couplings", "method": {"name": "r²SCAN+rVV10", "program": "dft", "known_error": "In our tests on 74 crystals, 83 quadrupole couplings of various elements lay typically 10% from the measured ones, and within 25% four times in five, though small ones can be far off."}, "notes": ["The gradients are for atoms at rest. Vzz is the tensor's principal value of largest size.", "Spin–orbit coupling is left out, which can move the gradients at and beside Te. In our tests it moved some heavy elements' by next to nothing, and Bi's in Bi₂Se₃ by over half.", "The remaining notes are on the crystal's structure and ground state.", "The measured crystal that matches it was made under high pressure, and may be only metastable at normal pressure."], "structure": {"cell": {"a": 6.074}, "sites": [["Ag", "2a", 0, 0, 0], ["Te", "6b", 0, 0.5, 0.5]], "relaxed_in": "r²SCAN+rVV10", "starting_structure": "a measured one from the Crystallography Open Database"}, "values": {"sites": {"Ag": {"Vzz_1e21_V_per_m2": 0.0}, "Te": {"Vzz_1e21_V_per_m2": -43.6, "asymmetry": 0.0, "Vzz_axis": "along ⟨100⟩ (towards a neighbouring Ag)"}}}, "ground_state": {"method": "r²SCAN+rVV10", "program": "dft", "energy_above_hull_meV_per_atom": 11, "magnetic_order": "none"}, "notes_on_the_results": {"notes": ["Among the atoms of Te, Vzz lies along 3 different directions.", "By Löwdin's projections, Te's p orbital along the axis of Vzz holds 1.70 electrons, and the two across it 1.23 each on average. These counts move charge from anions to cations, so they compare only between sites with like neighbours, and to about 0.03 electron. In our tests such counts followed large changes of a gradient, but not always those of about 10%.", "The remaining notes are on the crystal's structure and ground state.", "The crystal's relaxation began in space group R3m with 4 atoms in the primitive cell, and ended within 0.03 Å of the higher symmetry of space group Im-3m."]}, "run_times": {"this_property": ["r²SCAN+rVV10 single point with electric field gradients, 2 runs (4 atoms): 11 s (16×16×16 k-mesh) and 12 s (21×21×21 k-mesh) on 16 vCPUs (AMD EPYC).", "r²SCAN+rVV10 single point (4 atoms, 13×13×13 k-mesh): 40 s on 4 vCPUs (Intel Xeon).", "Together these used 8.8 vCPU-minutes."]}}